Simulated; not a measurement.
{"formula": "La2Cu4Sn3Ge", "space_group": "P-4m2", "property": "Mössbauer parameters", "of": {"nucleus": "119Sn"}, "method": {"name": "r²SCAN", "program": "dft", "known_error": "In our tests its isomer shifts missed 27 measured ones by 0.12 mm/s on average, and its splittings were typically a quarter off, and too large for tin(II)."}, "notes": ["The parameters are for atoms at rest. Velocities are for the γ ray of 23.87 keV. The splitting has the sign of eQVzz, for the excited level's tabulated quadrupole moment Q of −132 mb (Stone, IAEA, INDC(NDS)-0833, 2021). A site's number counts its element's sites in the structure's order.", "The isomer shift is against CaSnO₃ or SnO₂, from the density at the nucleus by a straight line that is fitted to the measured shifts of 27 sites. How well it ranks similar crystals hasn't been tested.", "Spin–orbit coupling is left out, which can move the gradients at and beside Sn. In our tests it moved some heavy elements' by next to nothing, and Bi's in Bi₂Se₃ by over half."], "values": {"sites": {"Sn1": {"isomer_shift_mm_per_s": 1.93, "quadrupole_splitting_mm_per_s": 1.52, "Vzz_1e21_V_per_m2": -18.4, "asymmetry": 0, "Vzz_axis": "along c"}, "Sn2": {"isomer_shift_mm_per_s": 1.72, "quadrupole_splitting_mm_per_s": -0.27, "Vzz_1e21_V_per_m2": 3.21, "asymmetry": 0.14, "Vzz_axis": "along c (towards a neighbouring Cu)"}}, "mean_isomer_shift_mm_per_s": 1.79}, "structure": {"cell": {"a": 4.46, "c": 10.405}, "sites": [["La", "2g", 0, 0.5, 0.2497], ["Cu", "1a", 0, 0, 0], ["Cu", "1b", 0.5, 0.5, 0], ["Cu", "2g", 0, 0.5, 0.6237], ["Sn", "1c", 0.5, 0.5, 0.5], ["Sn", "2g", 0, 0.5, 0.8707], ["Ge", "1d", 0, 0, 0.5]], "relaxed_in": "r²SCAN", "starting_structure": "a calculated one from the Alexandria database"}, "ground_state": {"method": "r²SCAN", "program": "dft", "energy_above_hull_meV_per_atom": 31, "magnetic_order": "none"}, "notes_on_the_results": {"notes": ["By Löwdin's projections, Sn1's valence shell holds 1.45 s and 2.95 p electrons, of which the p orbital along the axis of Vzz holds 1.15 electrons, and the two across it 0.90 each on average; Sn2's valence shell holds 1.44 s and 3.31 p electrons, of which the p orbital along the axis of Vzz holds 1.09 electrons, and the two across it 1.11 each on average. These counts move charge from anions to cations, so they compare only between sites with like neighbours, and to about 0.03 electron. In our tests such counts followed large changes of a gradient, but not always those of about 10%. In a few test crystals an s electron was worth about +3.6 mm/s of shift, and a p electron −0.4."]}, "run_times": {"this_property": ["r²SCAN single point with electric field gradients, 2 runs (10 atoms): 25 s (968 k-points) and 39 s (1,960 k-points) on 16 vCPUs (AMD EPYC).", "r²SCAN single point (10 atoms, 432 k-points): 58 s on 4 vCPUs (AMD EPYC).", "Together these used 21 vCPU-minutes."]}}